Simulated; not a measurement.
{"formula": "BaHg2(BO3)2", "space_group": "P-1", "property": "relaxed structure and formation energy", "method": {"name": "r²SCAN", "program": "dft", "known_error": "On oxides and halides in our tests, it missed measured formation enthalpies by 0.07 eV per atom and volumes by 1% on average. Its competing phases and elements may have used any of our builds. Put on one zero, their energies agreed within 0.13 meV per atom in nine of ten, but about one magnetic run in fifty ended in another state."}, "notes": ["The values with spin–orbit coupling rest on a further run, with no atom moved. All the others leave it out.", "The hull is built from a list of measured and predicted phases of these elements, in the same method. Most of those were relaxed by a learned potential and then loosely by DFT, which in a few left the potential's cell as it was.", "A label such as O1 counts that element's sites, in the structure's order.", "Our list of phases has no other structure of this formula, so none was compared.", "The gap in r²SCAN is typically 20 to 30% too narrow, by our tests."], "values": {"formation_energy_eV_per_atom": -1.913, "energy_above_hull_meV_per_atom": 80, "cohesive_energy_eV_per_atom": 4.86, "band_gap_eV": 1.76, "gap_is_direct": false, "least_direct_gap_eV": 2.45, "density_g_per_cm3": 6.71, "volume_Å3_per_atom": 14.77, "magnetic_order": "none", "formation_energy_with_spin_orbit_eV_per_atom": -1.913, "band_gap_with_spin_orbit_eV": 1.75, "least_direct_gap_with_spin_orbit_eV": 2.46, "dimensions_of_bonding": 3, "is_polar": false, "nearest_neighbours_Å": {"B–O": 1.34, "Hg–O": 2.09, "Ba–O": 2.63}, "neighbours": {"Ba": "6 O (2 at 2.63, 2 at 2.71 and 2 at 2.80 Å) [BaO₆ octahedron, angles 73 to 107°; 2 more O at 3.45 Å]", "Hg": "4 O at 2.09 to 2.48 Å [HgO₄, with angles of 80 to 156°]", "B": "3 O (1 at 1.34, 1 at 1.39 and 1 at 1.41 Å)", "O1": "1 B at 1.41 Å, 2 Hg at 2.18 and 2.33 Å and 1 Ba at 2.80 Å", "O2": "1 B at 1.34 Å, 1 Hg at 2.48 Å and 1 Ba at 2.63 Å", "O3": "1 B at 1.39 Å, 1 Hg at 2.09 Å (B–O–Hg 120°) and 1 Ba at 2.71 Å"}, "shortest_distances_of_other_pairs_Å": {"Hg–Hg": 2.99, "Ba–Hg": 3.93}, "lowest_mixture_of_other_formulas": [{"formula": "BaB2O4", "space_group": "P2_1/c", "share_of_atoms": 0.636, "formation_energy_eV_per_atom": -2.903, "structure_is_from": "our own calculations"}, {"formula": "HgO", "space_group": "Pnma", "share_of_atoms": 0.364, "formation_energy_eV_per_atom": -0.403, "structure_is_from": "the Materials Project"}], "energy_above_that_mixture_meV_per_atom": 80}, "structure": {"cell": {"a": 5.097, "b": 5.333, "c": 7.217, "alpha": 72.02, "beta": 70.93, "gamma": 63.23}, "sites": [["Ba", "1a", 0, 0, 0], ["Hg", "2i", 0.2393, 0.1934, 0.4045], ["B", "2i", 0.3931, 0.3829, 0.7205], ["O", "2i", 0.162, 0.3739, 0.6597], ["O", "2i", 0.3568, 0.6214, 0.7697], ["O", "2i", 0.3574, 0.8706, 0.2507]], "relaxed_in": "r²SCAN", "before_relaxation": {"source": "a calculated one from the Alexandria database", "space_group": "P-1", "cell": {"a": 5.257, "b": 5.483, "c": 7.187, "alpha": 73.7, "beta": 72.37, "gamma": 62.43}, "sites": [["Ba", "1a", 0, 0, 0], ["Hg", "2i", 0.2518, 0.2247, 0.3745], ["B", "2i", 0.3881, 0.3786, 0.7247], ["O", "2i", 0.1564, 0.3626, 0.6736], ["O", "2i", 0.3563, 0.6205, 0.7649], ["O", "2i", 0.3639, 0.868, 0.2464]]}}, "notes_on_the_results": {"notes": ["DFT reaches this structure both by itself and after a learned potential has taken the relaxation's first steps. No distortion of lower symmetry was looked for, except any that an order of spins or orbitals brings, so the crystal may be unstable against one.", "Through its 6 O, Ba shares corners with 8 Hg and 6 B. Through its 4 O, Hg shares an edge with 1 Hg, and corners with 4 Ba and 4 B. Through its 3 O, B shares corners with 3 Ba and 4 Hg.", "The formation energy is relative to bcc Ba, solid Hg, α-rhombohedral B and O₂ molecules.", "The BaB₂O₄ in the mixture lies 8 meV per atom below a measured form, which is in space group R3c (COD 2015570).", "No moments survive from a start with parallel spins.", "The band gap is indirect, from the zone-boundary point k = (0, 0.5, 0) to Γ. The least direct gap lies at Γ. Here k is in the reciprocal axes of the conventional cell."]}, "run_times": {"relaxation_and_ground_state": ["The learned potential PET-MAD, first guess at the structure, which DFT may not use (11 atoms): 16 s on 4 vCPUs (AMD EPYC).", "r²SCAN single point, 3 runs (11 atoms): from 8 s (48 k-points) to 27 s (60 k-points, spin-polarised) on 4 vCPUs (Intel Xeon), summing to 61 s.", "r²SCAN single point (11 atoms, 256 k-points): 15 s on 16 vCPUs (Intel Xeon).", "r²SCAN relaxation, 2 runs (11 atoms): 12 s (48 k-points, 9 steps) and 15 s (75 k-points, 8 steps) on 16 vCPUs (Intel Xeon).", "r²SCAN single point with band energies (11 atoms, 75 k-points, bands at 194 k-points): 14 s on 16 vCPUs (Intel Xeon).", "r²SCAN single point with band energies (11 atoms, 75 k-points, bands at 14 k-points): 10 s on 4 vCPUs (Intel Xeon).", "r²SCAN+SOC single point with band energies (11 atoms, 48 k-points, bands at 14 k-points): 15 s on 16 vCPUs (Intel Xeon).", "Together these used 25 vCPU-minutes."]}}